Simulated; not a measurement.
{"film": "amorphous Y₂O₃", "gas": "N₂", "method": "Plane-wave PAW DFT in VASP 6.6.1, at Γ, in fixed periodic cells with one neutral molecule or atom of the gas. The learned potential PET-MAD-S 1.6, with D3, proposed the sites and paths, and chose the optimiser's steps. Any structure here was then relaxed on r²SCAN+rVV10's own forces, with a cutoff of 400 eV and VASP's standard PAW datasets for most non-metals. Those settings also gave the vibrations, and leave multiple bonds such as N₂'s about 1% too long. Energies are single points at those structures, with more accurate datasets and a cutoff of 600 eV, in r²SCAN+rVV10, rev-vdW-DF2, PBE0-D3(BJ) and r²SCAN. The last lacks long-range dispersion, and any of them may prefer another site or path than the first's. Spin is assumed to be absent. Energies have no zero-point or thermal term, unless they say so.", "cells": "The film is modelled by 6 periodic cells, with no surface, which were chosen from 12 for a low energy and a wide gap. First the learned potential PET-MAD-S 1.6 quenched them from the melt at a median of about 600 K/ps, with springs to keep hot anions from pairing. r²SCAN, in an earlier build of our DFT code, then aged each by keeping whichever of over 100 local disturbances lowered it, and r²SCAN+rVV10 relaxed it to zero stress. This case tried 5 of them, with their atoms relaxed again in VASP.", "check_against_measurements": "This case has no verdict of its own. r²SCAN+rVV10's medians, with zero-point energy, were compared with measurements by marks that were set beforehand. Plain, melt-quenched amorphous SiO₂ passes, against silica glass. For He, Ne, H₂, O₂, Ar and N₂ the barriers to diffusion are off by 0.11 eV (14%) on average, and the permeabilities, at 200 to 1,000 °C, by a factor of 5. With Kr too, the permeabilities' activation energies are off by 0.16 eV (19%). Ar's barriers are too high, and O₂'s and N₂'s too low. SiO₂ of ordinary density that was built by bond switching is too open: its permeabilities are about 30 times too high, and their activation energies just miss their mark of 25%. A looser set of four barriers to diffusion, whose real films may differ from these cells, is off by 44%, and misses its mark of 35%. He's in amorphous ZrSiO₄ is within 1%, and water's is too low by under 10% in SiO₂ and by about a quarter in porous SiCOH, but H₂'s in hydrogenated carbon is six times too high. Against membranes that probably have pores or defects, with no mark, the activation energies of He and H₂ in SiC:H are six to eight times too high, and in the most methylated SiCOH, He's is about 20% too high and CO₂'s a third of the measured one. So a deposited film may pass a gas far more easily than these cells do.", "known_errors": "These are of the barrier to permeation in r²SCAN+rVV10, with percentages of the values' mean size. A case's cells scatter by 0.42 eV (37%) on average, as a standard deviation, so a median of five is itself rough. In cells of 22 films, nearly all of light elements, eight k-points or single points in a second code (our DFT code) each moved it by under 0.01 eV (under 1%) on average. Relaxing at the final settings moved it by 0.02 eV (1%), mostly through one cell that fell by a fifth. In the learned potential, eight copies of the cell with one molecule lowered it by 0.04 eV (3%) on average, and by up to 0.12 eV, in the 20 that converged. A harder search from another seed gave the same value, to 0.03 eV, in 24 of 28 cells, a lower one in two, a higher one in one, and no path in one. ", "film_alone": {"atoms_in_a_cell": {"O": 63, "Y": 42}, "density_g_per_cm3": 5.09, "median_gap_at_Γ_eV": {"r²SCAN+rVV10": 4.14, "rev-vdW-DF2": 3.66, "PBE0-D3(BJ)": 5.94, "r²SCAN": 4.21}}, "definitions": "A cell's path is the lowest that was found on which the gas can go on without end, in any one direction, through the periodic film. A window is a narrow place between two voids, and a top is a maximum of the energy along a path. The barrier to permeation is the highest top's energy minus the free gas's, and is negative where the whole path lies below that. The barrier to diffusion is that top's energy minus the cell's lowest site's, for a gas that has come to equilibrium among the sites. The gas has to stay whole, with no new covalent bond, though it may bind to a metal's ion, and H₂O, NH₃, HF and H₂ to any cation. Nothing here includes pinholes, cracks, grain boundaries, pores wider than a cell or transport after a reaction, any of which can carry far more in a real film. The potential searched the windows, dropping any hop in which the gas reacts, and it alone shows that a path joins up. DFT converged those of its tops that could be the highest, and their rivals, and then relaxed to both sides of the highest. A ring is a loop of the film's bonds at that top. The gas is followed in straight lines from the top to the minima on both sides, and may cross the smallest ring well before or after the top, which counts only if that ring is still whole. A larger ring is also named if one was found around the gas at the top. A top's lowest vibration is taken for the one along the path, and is left out. The gas's vibrations are harmonic, with the film held. One whose force constant is negative or under 0.05 eV/Å² is listed as soft, and is raised to that wherever it's used. The film's strain energy is that of its atoms as they stand, with the gas taken away, minus the relaxed film's. Two of the film's atoms count as bonded up to 0.33 Å beyond their covalent radii's sum, but not a metal to a metal, Si or Ge, nor two cations that only share an edge. A bond is listed as broken or made only if their distance also changes by more than 0.5 Å.", "cells_with_a_value": 5, "doubts": ["Some of these results are doubtful; see the notes after them."], "median_barrier_to_permeation_eV": {"r²SCAN+rVV10": 3.31, "rev-vdW-DF2": 3.3, "PBE0-D3(BJ)": 3.49, "r²SCAN": 3.63}, "methods_with_dispersion_agree_on_that": {"on_the_sign": true, "spread_eV": 0.19, "as_a_percent_of_r²SCAN+rVV10's": 6}, "median_barrier_to_diffusion_eV": {"r²SCAN+rVV10": 2.49, "rev-vdW-DF2": 2.37, "PBE0-D3(BJ)": 2.67, "r²SCAN": 2.51}, "r²SCAN+rVV10's_medians_with_the_gas's_zero-point_energy_eV": {"permeation": 3.38, "diffusion": 2.49}, "rough_permeability": {"about": "By transition-state theory at each cell's highest top alone: (kT/h) × (q_top/q_gas) × exp(−E/kT) × L²/(3V) ÷ RT. E is the barrier to permeation with no zero-point energy, L the path's repeat and V the cell's volume. q_top is the partition function of the gas's vibrations there, less the lowest, and q_gas the free ideal gas's in a unit volume, both from the bottoms of their wells. Every method takes r²SCAN+rVV10's vibrations. For a dilute gas, the flux through a film is this times the difference in pressure, divided by the thickness. It leaves out other paths and tops, tunnelling, the film's own motion and any change in the film on heating. It's therefore uncertain by a power of ten at best, and by many where the barrier is high, the film is cold or the cells differ.", "median_log10_of_mol_per_m_s_Pa": {"25 °C": {"r²SCAN+rVV10": -72.7, "rev-vdW-DF2": -72.5, "PBE0-D3(BJ)": -75.4, "r²SCAN": -78.1}, "200 °C": {"r²SCAN+rVV10": -51.7, "rev-vdW-DF2": -51.6, "PBE0-D3(BJ)": -53.3, "r²SCAN": -55.1}, "400 °C": {"r²SCAN+rVV10": -40.9, "rev-vdW-DF2": -40.9, "PBE0-D3(BJ)": -42.0, "r²SCAN": -43.3}}, "r²SCAN+rVV10's_in_each_cell": {"25 °C": [-77.0, -71.4, -72.7, -58.4, -72.7], "200 °C": [-54.4, -50.8, -51.7, -42.6, -51.7], "400 °C": [-42.9, -40.2, -41.0, -34.5, -40.9]}}, "by_cell": {"cell 1": {"search": "The potential tried 70 windows and relaxed 172 hops among 136 sites, in 87,698 force calls. The path repeats after 11.5 Å. DFT was run at 3 of its 17 tops, and at 4 of rival paths.", "highest_top": {"energy_above_the_free_gas_eV": {"r²SCAN+rVV10": 3.56, "rev-vdW-DF2": 3.49, "PBE0-D3(BJ)": 3.73, "r²SCAN": 3.89}, "r²SCAN+rVV10": {"it_is": "a converged saddle", "zero-point_energy_above_the_free_gas's_eV": 0.07, "gas's_wavenumbers_per_cm": [270, 300, 350, 490, 2220], "gas's_bonds_Å": [1.135], "nearest_contacts_Å": "N···O 2.00, N···O 2.32, N···O 2.33, N···Y 2.40, N···Y 2.45, N···Y 2.49", "gas's_Bader_charge": -0.39, "from_its_centre_to_the_untouched_film's_nearest_atom_Å": 1.33, "film's_largest_move_Å": "O 1.50", "film's_strain_energy_eV": 2.19, "film's_bonds_changed": {"broken": {"Y–O": 5}, "made": {"Y–O": 2}}, "gas's_atoms_from_its_centre_Å": "N -0.12 -0.20 -0.52; N 0.12 0.20 0.52", "film's_atoms_within_4_Å_of_that_centre": "O -0.11 1.32 -1.82; O -2.11 -1.24 0.06; O 1.05 -1.57 1.70; Y 0.60 2.59 0.34; Y -2.69 0.69 0.85; Y -0.69 -0.92 -2.74; Y 0.17 0.22 3.01; Y 2.87 0.22 0.99; O -1.10 2.32 1.66; O 0.48 -2.58 -1.62; O 2.59 1.80 -0.57; O 1.72 1.58 2.21; O -1.89 -0.44 2.74; Y -1.45 -2.55 1.67; Y 1.94 -2.91 0.02; O -2.61 2.28 -0.64; Y 1.69 1.96 -2.67; O 3.57 -1.32 -0.60; O -2.84 -0.39 -2.76"}}, "barrier_to_diffusion_eV": {"r²SCAN+rVV10": 3.32, "rev-vdW-DF2": 3.16, "PBE0-D3(BJ)": 3.22, "r²SCAN": 3.3}, "the_step_across_that_top_in_r²SCAN+rVV10": {"gas's_move_Å": 3.0, "film's_largest_move_Å": 2.1, "smallest_ring_found_that_the_gas_passes_through": "Y₄O₄", "top_above_the_minima_on_its_two_sides,_at_the_relaxations'_settings_eV": [1.16, 1.05]}}, "cell 2": {"search": "The potential tried 70 windows and relaxed 134 hops among 126 sites, in 73,294 force calls. The path repeats after 16.2 Å. DFT was run at 2 of its 27 tops, and at 3 of rival paths.", "highest_top": {"energy_above_the_free_gas_eV": {"r²SCAN+rVV10": 3.25, "rev-vdW-DF2": 3.21, "PBE0-D3(BJ)": 3.49, "r²SCAN": 3.59}, "r²SCAN+rVV10": {"it_is": "a converged saddle", "zero-point_energy_above_the_free_gas's_eV": 0.07, "gas's_wavenumbers_per_cm": [270, 310, 330, 400, 2270], "gas's_bonds_Å": [1.129], "nearest_contacts_Å": "N···O 2.18, N···Y 2.36, N···O 2.40, N···Y 2.41, N···O 2.51, N···Y 2.55", "gas's_Bader_charge": -0.35, "from_its_centre_to_the_untouched_film's_nearest_atom_Å": 1.82, "film's_largest_move_Å": "O 0.69", "film's_strain_energy_eV": 1.51, "film's_bonds_changed": {"broken": {"Y–O": 2}, "made": {"Y–O": 1}}, "gas's_atoms_from_its_centre_Å": "N -0.03 0.25 -0.50; N 0.03 -0.25 0.50", "film's_atoms_within_4_Å_of_that_centre": "O 1.36 -1.86 -0.15; Y 2.48 0.49 0.44; O -1.31 -1.22 -1.91; O 0.94 1.84 1.68; O -2.48 0.80 0.57; Y -0.85 2.55 0.65; Y -1.28 -0.64 2.43; Y 0.48 0.09 -2.85; Y -0.40 -2.89 -0.65; O 2.13 1.43 -1.57; O -0.65 2.04 -2.15; O -1.95 -2.21 0.88; Y -3.13 -1.06 -0.56; O 3.02 -0.66 2.20; O 1.71 -1.81 -3.10"}}, "barrier_to_diffusion_eV": {"r²SCAN+rVV10": 2.49, "rev-vdW-DF2": 2.37, "PBE0-D3(BJ)": 2.67, "r²SCAN": 2.51}, "the_step_across_that_top_in_r²SCAN+rVV10": {"gas's_move_Å": 0.9, "film's_largest_move_Å": 0.6, "top_above_the_minima_on_its_two_sides,_at_the_relaxations'_settings_eV": [0.3, 0.37]}}, "cell 3": {"search": "The potential tried 70 windows and relaxed 155 hops among 133 sites, in 74,343 force calls. The path repeats after 11.5 Å. DFT was run at 2 of its 18 tops, and at 0 of rival paths.", "highest_top": {"energy_above_the_free_gas_eV": {"r²SCAN+rVV10": 3.31, "rev-vdW-DF2": 3.3, "PBE0-D3(BJ)": 3.44, "r²SCAN": 3.63}, "r²SCAN+rVV10": {"it_is": "a converged saddle", "zero-point_energy_above_the_free_gas's_eV": 0.07, "gas's_wavenumbers_per_cm": [220, 270, 440, 470, 2150], "gas's_bonds_Å": [1.14], "nearest_contacts_Å": "N···O 2.19, N···O 2.25, N···Y 2.45, N···Y 2.46, N···O 2.53, N···Y 2.84", "gas's_Bader_charge": -0.34, "from_its_centre_to_the_untouched_film's_nearest_atom_Å": 1.6, "film's_largest_move_Å": "O 0.95", "film's_strain_energy_eV": 1.29, "film's_bonds_changed": {"broken": {"Y–O": 1}, "made": {"Y–O": 1}}, "gas's_atoms_from_its_centre_Å": "N 0.29 0.24 0.43; N -0.29 -0.24 -0.43", "film's_atoms_within_4_Å_of_that_centre": "O -1.38 1.32 1.34; Y -1.48 -1.00 1.58; O -0.30 1.49 -1.86; Y 1.84 0.78 -1.41; O 1.91 -1.48 -0.47; Y 0.33 -2.90 -1.18; Y -1.47 2.77 -0.46; O -1.45 -2.85 0.32; O 0.34 -2.25 2.29; O -0.51 -1.78 -2.82; Y -1.55 0.09 -3.06; O -3.45 -0.50 0.88; Y 2.47 -2.11 1.55; O 2.88 2.21 -0.16; O 0.29 3.76 0.54; O 3.15 -0.25 2.39; O 2.67 -0.55 -2.89"}}, "barrier_to_diffusion_eV": {"r²SCAN+rVV10": 2.33, "rev-vdW-DF2": 2.23, "PBE0-D3(BJ)": 2.4, "r²SCAN": 2.33}, "the_step_across_that_top_in_r²SCAN+rVV10": {"gas's_move_Å": 4.1, "film's_largest_move_Å": 0.5, "smallest_ring_found_that_the_gas_passes_through": "Y₄O₄", "top_above_the_minima_on_its_two_sides,_at_the_relaxations'_settings_eV": [2.22, 1.02]}}, "cell 4": {"search": "The potential tried 71 windows and relaxed 19 hops among 62 sites, in 19,583 force calls. The path repeats after 11.6 Å. DFT was run at 1 of its 6 tops, and at 0 of rival paths.", "highest_top": {"energy_above_the_free_gas_eV": {"r²SCAN+rVV10": 2.48, "rev-vdW-DF2": 2.51, "PBE0-D3(BJ)": 2.62, "r²SCAN": 2.79}, "r²SCAN+rVV10": {"it_is": "a converged saddle", "zero-point_energy_above_the_free_gas's_eV": 0.06, "gas's_wavenumbers_per_cm": [180, 270, 350, 370, 2280], "gas's_bonds_Å": [1.128], "nearest_contacts_Å": "N···O 2.32, N···O 2.38, N···O 2.51, N···Y 2.55, N···O 2.55, N···O 2.63", "gas's_Bader_charge": -0.26, "from_its_centre_to_the_untouched_film's_nearest_atom_Å": 1.91, "film's_largest_move_Å": "O 0.43", "film's_strain_energy_eV": 0.86, "film's_bonds_changed": "none", "gas's_atoms_from_its_centre_Å": "N -0.51 0.22 0.10; N 0.51 -0.22 -0.10", "film's_atoms_within_4_Å_of_that_centre": "O -0.69 -1.68 1.41; Y 0.98 2.21 -0.67; O -1.91 -0.50 -1.68; O 1.96 1.50 1.10; O 1.29 0.80 -2.25; Y 0.91 0.19 2.59; Y 0.15 -0.99 -2.76; O -0.98 2.81 0.05; O 0.91 -2.73 -1.26; Y -2.55 -1.91 0.15; Y 1.19 -2.92 1.06; Y -3.07 1.32 -0.77; O 2.01 -1.72 2.60; O -0.39 1.91 3.22; O -3.89 -0.27 0.79"}}, "barrier_to_diffusion_eV": {"r²SCAN+rVV10": 2.39, "rev-vdW-DF2": 2.33, "PBE0-D3(BJ)": 2.29, "r²SCAN": 2.37}, "the_step_across_that_top_in_r²SCAN+rVV10": {"gas's_move_Å": 4.4, "film's_largest_move_Å": 1.4, "smallest_ring_found_that_the_gas_passes_through": "Y₄O₄", "top_above_the_minima_on_its_two_sides,_at_the_relaxations'_settings_eV": [0.99, 1.71]}}, "cell 5": {"search": "The potential tried 70 windows and relaxed 177 hops among 122 sites, in 81,583 force calls. The path repeats after 11.8 Å. DFT was run at 5 of its 31 tops, and at 0 of rival paths.", "highest_top": {"energy_above_the_free_gas_eV": {"r²SCAN+rVV10": 3.32, "rev-vdW-DF2": 3.33, "PBE0-D3(BJ)": 3.49, "r²SCAN": 3.65}, "r²SCAN+rVV10": {"it_is": "a converged saddle", "zero-point_energy_above_the_free_gas's_eV": 0.06, "gas's_wavenumbers_per_cm": [190, 260, 380, 410, 2250], "gas's_bonds_Å": [1.131], "nearest_contacts_Å": "N···O 2.30, N···Y 2.48, N···O 2.48, N···O 2.49, N···Y 2.61, N···O 2.75", "gas's_Bader_charge": -0.25, "from_its_centre_to_the_untouched_film's_nearest_atom_Å": 1.4, "film's_largest_move_Å": "Y 1.10", "film's_strain_energy_eV": 1.86, "film's_bonds_changed": {"broken": {"Y–O": 1}, "made": {"Y–O": 2}}, "gas's_atoms_from_its_centre_Å": "N -0.02 -0.50 0.26; N 0.02 0.50 -0.26", "film's_atoms_within_4_Å_of_that_centre": "O -0.16 -1.59 -1.75; Y 2.24 0.60 0.82; O 0.34 1.55 1.97; Y -2.15 -0.63 -1.24; O -2.39 -0.36 1.00; O 2.55 0.12 -1.28; Y -1.96 1.75 1.24; O -2.34 1.67 -1.11; O 2.06 -1.07 2.17; Y 1.27 -0.60 -3.06; Y 0.63 -2.74 2.39; O -0.24 1.13 -3.64; O 2.73 2.67 0.17; Y -0.41 -3.63 -1.14; O 1.45 -3.60 0.37; Y 1.17 0.27 3.78"}}, "barrier_to_diffusion_eV": {"r²SCAN+rVV10": 3.05, "rev-vdW-DF2": 2.99, "PBE0-D3(BJ)": 2.88, "r²SCAN": 3.01}, "the_step_across_that_top_in_r²SCAN+rVV10": {"gas's_move_Å": 6.1, "film's_largest_move_Å": 1.3, "smallest_ring_found_that_the_gas_passes_through": "Y₄O₄", "top_above_the_minima_on_its_two_sides,_at_the_relaxations'_settings_eV": [3.02, 2.58]}}}, "notes_on_the_results": {"doubts": ["At cell 1's highest top, the gas has taken 0.4 of an electron, so it's partly an ion, which semilocal functionals tend to favour.", "The search in cell 1 stopped at its limit, so a lower path is more likely to have been missed there.", "At cell 1's lowest site, the film has settled 1.34 eV below its first form, even with the gas taken out, so that energy counts from the settled film.", "At cell 2's highest top, the gas has taken 0.3 of an electron, so it's partly an ion, which semilocal functionals tend to favour.", "The search in cell 2 stopped at its limit, so a lower path is more likely to have been missed there.", "At cell 3's highest top, the gas has taken 0.3 of an electron, so it's partly an ion, which semilocal functionals tend to favour.", "The search in cell 3 stopped at its limit, so a lower path is more likely to have been missed there.", "In cell 5, r²SCAN+rVV10 confirmed no saddle at 1 of the path's tops, and slid well aside and below the proposal there, so the value may be too low.", "The search in cell 5 stopped at its limit, so a lower path is more likely to have been missed there."]}, "run_times": ["r²SCAN+rVV10 relaxation and vibrations of the free gas, in VASP (2 atoms): 443 s on 16 vCPUs (Intel Xeon).", "single points in r²SCAN+rVV10, then rev-vdW-DF2, then r²SCAN, then PBE0-D3(BJ), in VASP, 17 runs (2 to 107 atoms): 156 to 4,393 s each on 16 vCPUs (AMD EPYC, Intel Xeon).", "r²SCAN+rVV10 relaxation of the film alone, in VASP, 16 runs (105 atoms): 367 to 2,166 s each on 16 vCPUs (AMD EPYC, Intel Xeon).", "the search for sites and paths with the learned potential PET-MAD-S 1.6, 5 runs (107 atoms): 2,902 to 14,511 s each on 16 vCPUs (AMD EPYC, Intel Xeon).", "r²SCAN+rVV10 relaxation of the gas at a site, in VASP, 12 runs (107 atoms): 343 to 779 s each on 16 vCPUs (AMD EPYC, Intel Xeon).", "r²SCAN+rVV10 search for the saddle at a top, in VASP, 20 runs (107 atoms): 1,080 to 7,630 s each on 16 vCPUs (AMD EPYC, Intel Xeon).", "r²SCAN+rVV10 relaxations from both sides of the highest top, in VASP, 5 runs (107 atoms): 2,095 to 6,041 s each on 16 vCPUs (AMD EPYC, Intel Xeon).", "single points in r²SCAN+rVV10, in VASP, 10 runs (105 atoms): 355 to 1,261 s each on 16 vCPUs (AMD EPYC, Intel Xeon).", "r²SCAN+rVV10 vibrations of the gas in the held film, in VASP, 10 runs (107 atoms): 1,084 to 2,459 s each on 16 vCPUs (AMD EPYC, Intel Xeon)."]}